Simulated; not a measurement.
{"property": "energy of a planar fault in a random alloy", "host": "InP", "host_structure": "zinc-blende", "alloy": "In(1−x)Al(x)P at x = 0.25", "fault": "intrinsic stacking fault on (1 1 1)", "series": ["The intrinsic stacking fault on (1 1 1) in zinc-blende In(1−x)Al(x)P"], "definition": "The energy is the excess over the same cell before it slips, for each unit of area. It's the mean over six planes, each slipped in turn in its three directions, with no atoms changing places, and so with no segregation. The alloy is taken as random, in the host's structure, and needn't be stable so.", "method": "r²SCAN, with plane waves and PAW, in a leaning periodic cell of 144 atoms with no vacuum, and one fault in its 20 Å. The cell is a special quasirandom one of our own making, with as many guests in each plane, annealed so that their pairs, and the changes in those on slipping, are near a random alloy's. Its volume and atoms were relaxed. After each slip the atoms and the cell's height relaxed again. The plane waves faded out smoothly about a cutoff of 360 eV, with Gaussian smearing of 0.02 eV, and energies are taken to zero width. It was relaxed on 2×2×1 k-points, and its energy is on 3×3×1. The DFT code's search for lower electronic states ran on each final structure, and included magnetic ones. HSE06 and PBEsol repeated every slip as single points on r²SCAN's structures, at 300 and 300 eV. The structures were scaled by 0.995 for PBEsol, which brings the pure host to that functional's own volume. HSE06 took the coarser mesh, and its energies add r²SCAN's change from that to the finer one. There is no spin–orbit coupling, and no vibration or temperature. r²SCAN took 3 such cells, from different seeds, and the energy is their mean. The other methods took the first alone, and add r²SCAN's change from that to the mean. The details below are the first's.", "known_errors": "The changes from the pure host missed their check against six measured alloys, of Cu, Ag, Ni and Ge. All fell, as measured, but five fell too far, and the median error was 91% (19 mJ/m²). In Cu that can take the energy below zero, where the measured ones stay positive. The one semiconductor was GeSi, whose measured change is within its own error. Real alloys needn't be random. Denser k-meshes moved three metallic alloys' energies by about 2 mJ/m² or less, which is up to a third of a small one. Six pure metals in this short cell were within 3 mJ/m² of their own records, which is 16% for Ag. Dilute cells from different seeds can be alike, and then understate the error.", "fault_energy_mJ_per_m2": {"r2SCAN": 19.0, "HSE06": 16.4, "PBEsol": 15.7}, "agreement": "The methods agree on the sign. They span 3.3, or 19% of their mean size.", "by_cell_r2SCAN_mJ_per_m2": [18.3, 19.2, 19.5], "by_slip_mJ_per_m2": {"r2SCAN": [16.5, 21.4, 20.1, 17.3, 19.2, 21.4, 13.5, 21.6, 16.6, 23.0, 20.6, 14.8, 19.1, 15.7, 18.6, 21.8, 9.2, 19.7], "HSE06": [14.0, 18.5, 17.4, 14.8, 16.4, 18.7, 10.9, 18.8, 13.9, 20.2, 18.0, 12.4, 16.6, 13.3, 15.8, 19.0, 6.8, 17.2], "PBEsol": [13.4, 17.7, 16.4, 14.1, 15.7, 17.7, 10.8, 18.1, 13.4, 18.9, 17.0, 11.9, 15.8, 12.8, 15.3, 18.2, 7.0, 16.3]}, "standard_deviation_of_single_slips_r2SCAN_mJ_per_m2": 3.5, "at_the_fault_r2SCAN": {"on_the_coarser_mesh_mJ_per_m2": 18.3, "expansion_along_the_normal_ang": 0.019, "bonds_across_a_plane": {"Al–P": {"count": 9.0, "mean_ang": 2.392}, "In–P": {"count": 27.0, "mean_ang": 2.552}}}, "before_the_slip_r2SCAN": {"a_ang": 5.793, "a_over_the_host's": 0.9806, "bonds_in_the_cell": {"Al–P": {"count": 72.0, "mean_ang": 2.394}, "In–P": {"count": 216.0, "mean_ang": 2.549}}, "mean_bader_charges_e": {"In": 0.97, "Al": 2.2, "P": -1.28}, "cell_ang": [[12.288, -7.094, 0.0], [0.0, 14.189, 0.0], [0.0, 0.0, 20.066]], "atoms_ang": ["In 2.095 1.195 0.400", "In 4.044 4.796 0.420", "In 6.126 1.170 0.500", "In 8.150 4.735 0.434", "In 10.279 1.194 0.447", "In 0.066 11.788 0.433", "Al 2.128 8.268 0.424", "Al 4.107 -2.427 0.419", "Al 6.053 8.280 0.378", "In 8.169 -2.409 0.400", "In 10.180 -5.899 0.404", "In 0.053 4.754 0.367", "P 2.198 1.266 2.951", "P 3.940 4.679 2.991", "P 6.140 1.341 3.072", "P 8.156 4.606 2.976", "P 10.106 1.260 2.984", "P 0.031 11.790 2.962", "P 2.048 8.135 2.835", "P 4.128 -2.368 2.787", "P 6.126 8.234 2.761", "P 8.232 -2.346 2.934", "P 10.253 -5.923 2.949", "P 0.105 4.795 2.925", "Al 4.108 2.418 3.771", "In 6.076 5.876 3.724", "Al 8.176 2.388 3.808", "In 10.223 5.854 3.789", "In 0.000 9.388 3.803", "In 2.101 -1.162 3.731", "In 4.087 9.438 3.707", "In 6.148 -1.143 3.757", "In 8.152 -4.738 3.762", "In 10.294 -1.142 3.796", "In 0.055 2.386 3.764", "Al 2.032 5.917 3.740", "P 4.087 2.384 6.148", "P 6.100 5.949 6.259", "P 8.311 2.431 6.201", "P 10.231 5.761 6.330", "P -0.091 9.369 6.373", "P 2.064 -1.237 6.269", "P 4.185 9.543 6.272", "P 6.182 -1.301 6.302", "P 8.104 -4.661 6.319", "P 10.376 -1.108 6.342", "P -0.017 2.325 6.296", "P 1.926 6.023 6.141", "In -0.001 -0.070 7.144", "In 2.032 3.620 7.070", "In 4.122 -0.005 7.073", "In 6.169 3.547 7.050", "In 8.223 0.028 7.081", "Al 10.261 3.507 7.109", "Al 0.026 7.102 7.128", "In 2.021 10.576 7.169", "In 4.028 7.138 7.099", "Al 6.142 -3.553 7.093", "In 8.192 7.098 7.106", "In 10.245 -3.510 7.149", "P 0.028 -0.163 9.688", "P 1.957 3.611 9.631", "P 4.075 -0.007 9.606", "P 6.110 3.585 9.595", "P 8.198 0.050 9.619", "P 10.331 3.593 9.515", "P 0.132 7.019 9.542", "P 1.916 10.512 9.733", "P 3.961 7.166 9.653", "P 6.144 -3.549 9.475", "P 8.208 7.132 9.632", "P 10.404 -3.462 9.696", "In 2.029 1.203 10.480", "In 4.047 4.768 10.528", "In 6.110 1.212 10.495", "In 8.214 4.733 10.449", "In 10.336 1.182 10.384", "Al -0.011 11.760 10.418", "Al 1.998 8.219 10.460", "In 4.048 -2.424 10.414", "In 6.108 8.283 10.451", "In 8.213 -2.362 10.410", "In 10.305 -5.895 10.473", "Al 0.069 4.793 10.446", "P 2.162 1.264 13.025", "P 4.098 4.727 13.101", "P 5.980 1.267 13.039", "P 8.039 4.812 13.004", "P 10.206 1.196 12.929", "P -0.030 11.808 12.800", "P 2.041 8.092 12.857", "P 4.091 -2.444 12.952", "P 6.158 8.136 13.004", "P 8.183 -2.360 12.948", "P 10.298 -5.866 13.000", "P 0.166 4.834 12.854", "Al 4.062 2.430 13.841", "Al 6.071 5.903 13.823", "In 8.130 2.397 13.787", "In 10.211 5.911 13.772", "In 0.037 9.429 13.733", "In 2.033 -1.186 13.753", "In 4.067 9.342 13.786", "In 6.109 -1.165 13.803", "In 8.188 -4.739 13.843", "In 10.303 -1.202 13.776", "In 0.067 2.467 13.823", "Al 2.109 5.886 13.791", "P 3.945 2.416 16.228", "P 6.025 5.998 16.222", "P 8.150 2.367 16.316", "P 10.229 5.946 16.309", "P 0.021 9.433 16.274", "P 2.018 -1.222 16.302", "P 4.099 9.292 16.334", "P 6.118 -1.215 16.331", "P 8.328 -4.643 16.385", "P 10.285 -1.293 16.339", "P 0.021 2.545 16.382", "P 2.172 5.861 16.223", "In 0.004 0.086 17.141", "Al 2.052 3.608 17.068", "In 4.064 0.023 17.146", "In 6.049 3.588 17.096", "In 8.209 -0.035 17.143", "In 10.244 3.547 17.123", "In 0.082 7.044 17.134", "In 2.084 10.583 17.209", "Al 4.073 7.055 17.124", "In 6.138 -3.608 17.195", "In 8.134 7.122 17.143", "Al 10.291 -3.523 17.151", "P -0.005 0.000 19.678", "P 2.079 3.551 19.453", "P 4.114 -0.166 19.699", "P 6.084 3.542 19.641", "P 8.202 -0.003 19.677", "P 10.246 3.576 19.650", "P 0.157 7.194 19.687", "P 2.178 10.552 19.768", "P 4.082 7.197 19.564", "P 6.034 -3.627 19.747", "P 8.019 7.160 19.694", "P 10.258 -3.523 19.529"]}, "run_times": ["r²SCAN relaxation of the perfect crystal, in the DFT code (2 atoms): 7 s on 8 vCPUs (AMD EPYC).", "r²SCAN relaxation and single point of the perfect alloy, in the DFT code, 3 runs (144 atoms): 667 to 1,101 s each on 16 vCPUs (Intel Xeon).", "r²SCAN relaxation and single point of the alloy, slipped on one plane, in the DFT code, 54 runs (144 atoms): 264 to 1,266 s each on 16 vCPUs (AMD EPYC, AMD EPYC 9755, Intel Xeon).", "HSE06 single points on r²SCAN's structures, in the DFT code (144 atoms): 4,101 s on 32 vCPUs (AMD EPYC).", "PBEsol search for the perfect crystal's volume, in the DFT code (2 atoms): 4 s on 8 vCPUs (AMD EPYC).", "PBEsol single points on r²SCAN's structures, in the DFT code, 19 runs (144 atoms): 77 to 354 s each on 16 vCPUs (AMD EPYC, Intel Xeon)."]}